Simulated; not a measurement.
{"formula": "InW4Se8", "space_group": "F-43m", "property": "relaxed structure and formation energy", "method": {"name": "r²SCAN", "program": "our DFT code", "known_error": "On compounds other than oxides and halides in our tests, it missed measured formation enthalpies by 0.06 eV per atom and volumes by 1.6% on average. Its competing phases and elements may have used any of our builds. Put on one zero, their energies agreed within 0.13 meV per atom in nine of ten, but about one magnetic run in fifty ended in another state."}, "notes": ["The values with spin–orbit coupling rest on a further run, with no atom moved and the spins started along c. All the others leave it out. In our tests on six compounds, our DFT code and VASP differed by 0.01 eV per atom on average in the coupling's effect on the formation energy.", "The hull is built from a list of measured and predicted phases of these elements, in the same method. Most of those were relaxed by a learned potential and then loosely by DFT, which in a few left the potential's cell as it was.", "In our tests the cohesive energies of 22 transition metals missed by 0.4 eV per atom on average, and a compound carries its elements' errors in proportion.", "A label such as Se1 counts that element's sites, in the structure's order.", "The formation energy is relative to tetragonal In, bcc W and trigonal Se.", "Our list of phases has no other structure of this formula, so none was compared.", "With spin–orbit coupling a gap in r²SCAN is usually too narrow, so it needn't be nearer the real one than the gap without.", "r²SCAN can choose the wrong magnetic order, or give one to a crystal that really has none."], "caution": "Some of these results are doubtful; see the notes after them.", "structure": {"cell": {"a": 10.37}, "sites": [["In", "4a", 0, 0, 0], ["W", "16e", 0.4015, 0.4015, 0.4015], ["Se", "16e", 0.1413, 0.1413, 0.1413], ["Se", "16e", 0.6349, 0.6349, 0.6349]], "relaxed_in": "r²SCAN", "before_relaxation": {"source": "a guess, made by putting other elements into a known structure and scaling its cell", "space_group": "F-43m", "cell": {"a": 10.438}, "sites": [["In", "4a", 0, 0, 0], ["W", "16e", 0.3836, 0.3836, 0.3836], ["Se", "16e", 0.141, 0.141, 0.141], ["Se", "16e", 0.6173, 0.6173, 0.6173]]}}, "values": {"formation_energy_eV_per_atom": -0.499, "energy_above_hull_meV_per_atom": 100, "cohesive_energy_eV_per_atom": 4.69, "band_gap_eV": 0.42, "gap_is_direct": false, "least_direct_gap_eV": 0.51, "density_g_per_cm3": 8.83, "volume_Å3_per_atom": 21.45, "magnetic_order": "ferromagnetic", "kind_of_order_is_decided_in_this_method": false, "net_moment_μB_per_formula_unit": 1.0, "formation_energy_with_spin_orbit_eV_per_atom": -0.484, "band_gap_with_spin_orbit_eV": 0.28, "dimensions_of_bonding": 3, "is_polar": false, "nearest_neighbours_Å": {"W–Se": 2.48, "In–Se": 2.54}, "neighbours": {"In": "4 Se at 2.54 Å [InSe₄ tetrahedron]", "W": "6 Se (3 at 2.48 and 3 at 2.77 Å) and 3 W at 2.89 Å [WSe₆ octahedron, uneven bonds, angles 70 to 106°]", "Se1": "1 In at 2.54 Å and 3 W at 2.77 Å", "Se2": "3 W at 2.48 Å"}, "lowest_mixture_of_other_formulas": [{"formula": "WSe2", "space_group": "P6_3/mmc", "share_of_atoms": 0.808, "formation_energy_eV_per_atom": -0.613, "structure_is_from": "the Materials Project"}, {"formula": "InSe", "space_group": "P6_3/mmc", "share_of_atoms": 0.154, "formation_energy_eV_per_atom": -0.682, "structure_is_from": "the Materials Project"}, {"formula": "W", "share_of_atoms": 0.038}], "energy_above_that_mixture_meV_per_atom": 100}, "notes_on_the_results": {"notes": ["DFT reaches this structure both by itself and after a learned potential has taken the relaxation's first steps. No distortion of lower symmetry was looked for, except any that an order of spins or orbitals brings, so the crystal may be unstable against one.", "Through its 4 Se, In shares corners with 12 W. Through its 6 Se, W shares edges with 6 W, and corners with 3 In.", "The magnetic order is undecided, since the lowest states are too close to rank with confidence.", "A distortion to a lower symmetry strains the crystal by up to 1.4% and shifts atoms by up to 0.07 Å, which is averaged out in the structure that is given. Before that averaging, 3/4 of W has 6 Se at 2.47 to 2.77 Å and 1/4 has 6 Se (3 at 2.49 and 3 at 2.80 Å).", "The band gap runs from the top of the valence bands at L in the majority spin to the bottom of the conduction bands at L in the other. The least direct gap within one spin lies at L.", "In r²SCAN, a gap as narrow as this crystal's is often half the real one, or less."]}, "run_times": {"relaxation_and_ground_state": ["The learned potential PET-MAD, first guess at the structure, which DFT may not use (13 atoms): 14 s on 4 vCPUs (Intel Xeon).", "Our DFT code, r²SCAN single point, 24 runs: from 14 s (13 atoms, 5×5×5 k-mesh, light settings) to 2.0 min (13 atoms, 5×5×5 k-mesh, spin-polarised, light settings) on 4 vCPUs (Intel Xeon), summing to 20 min.", "Our DFT code, r²SCAN single point, 7 runs (spin-polarised): from 15 s (26 atoms, 64 k-points, light settings) to 48 s (26 atoms, 216 k-points) on 16 vCPUs (Intel Xeon), summing to 3.7 min.", "Our DFT code, r²SCAN relaxation, 7 runs (spin-polarised): from 16 s (13 atoms, 5×5×5 k-mesh, 2 steps) to 78 s (26 atoms, 72 k-points, 7 steps) on 16 vCPUs (Intel Xeon), summing to 4.4 min.", "Our DFT code, r²SCAN single point with band energies, 3 runs (13 atoms, 5×5×5 k-mesh, spin-polarised): from 21 s (bands at 38 k-points) to 41 s (bands at 63 k-points) on 16 vCPUs (Intel Xeon), summing to 92 s.", "Our DFT code, r²SCAN single point with band energies (13 atoms, 50 k-points, bands at 11 k-points, spin-polarised): 44 s on 4 vCPUs (Intel Xeon).", "Our DFT code, r²SCAN+SOC single point with band energies, 2 runs (13 atoms, 50 k-points): 59 s (with a search for the band edges over many further k-points) and 72 s (bands at 11 k-points) on 16 vCPUs (Intel Xeon).", "Together these used 4.6 vCPU-hours."]}}